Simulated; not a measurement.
{"material": "amorphous Sc₀.₉Zr₀.₁O₁.₅₅ on Si", "family": "amorphous insulators on silicon, germanium and other cubic channels", "design": {"channel": "Si", "host": "Sc", "guest": "Zr", "share": 0.1, "nitrogen": 0}, "what": "one periodic stack of amorphous Sc₀.₉Zr₀.₁O₁.₅₅ and Si(001), with two interfaces", "formula": "Sc42Zr5O89Si88", "method": "A stack is periodic, with two abrupt interfaces on Si(001), and has no native oxide, interlayer, hydrogen or fixed charge. The insulator has just enough extra anions to take the electrons of the faces' cut bonds. The insulator was melted and quenched between the faces by the learned potential PET-MAD, with every mass set to 25 u, under restraints that keep the channel whole, its back bonds free of anions, the anions apart and the film unpolarised. Then r²SCAN relaxed it for up to about eight steps at one k-point, with the channel's inner planes held, and lined up the two sides by the potentials at their atoms. The insulator's edges are medians over 6 cells of the glass alone, which PET-MAD quenched and r²SCAN relaxed. They are from PBE0 with 1/ε∞ of exact exchange, in one snapshot of PET-MAD's zero-point and 300 K vibrations. The channel's edges are HSE06's at r²SCAN's lattice, with the valence edge raised as spin–orbit coupling raises r²SCAN's. The code is our DFT code, but for the channel's lattice and spin–orbit shift and the glass's ε∞, which are VASP's.", "check_against_measurements": {"summary": "This method failed its check, against internal photoemission from one group on 12 channels and photoemission from seven groups on silicon. Between channels, a change in the insulator's conduction edge over the channel's valence edge was 0.68 eV off (root mean square), where 0.5 was allowed and predicting no change gives 0.70. A change of insulator was 0.69 eV off for electrons, against 0.64, and 0.87 for holes, against 0.92. Without silica, both were about twice as far off as predicting no change. Against internal photoemission, the conduction edges of insulators other than silica lay 0.5 eV too low on silicon, on average, and 0.5 eV too high on germanium. Barriers for holes were 0.7 eV too high on average, and Al₂O₃'s and HfO₂'s on silicon 0.9 to 2.3 eV too high. Nine of the alloy channels weren't compared, SiGe among them. The channel's gap, which the barrier for electrons subtracts, is unchecked, as are the density, the permittivity and the bonds.", "properties": {}}, "caveats": ["The potential feels no long-range field, and it sets where the ions near the interface end up, and so the interface's dipole. Melting eight pairs again in r²SCAN moved their mean barriers by up to 0.7 eV, and the standard errors leave that out.", "A stack has a gap if r²SCAN gives it over 0.3 eV at its one k-point. The others are averaged in, and the mean is unsound if they are the majority.", "By our own rule, a cell is partly crystallised if its cations' strongest Bragg peak is over half a perfect crystal's. Glassy ones have 0.15 to 0.4 of it, and some lie between.", "The hybrid's gaps of these glasses can miss those of real films by about 2 eV either way. Silica's is 9.9 eV against a measured 8.9 (Afanas'ev and Stesmans, 2000)."], "against_photoemission": "This very pair wasn't compared. In the check's Sc₂O₃ on Si, the insulator's conduction edge over the channel's valence edge is 0.33 eV below one group's measured value, and the barrier for holes is 0.51 eV above what follows from that group's gap of the insulator. This design may miss by another amount.", "this_stack": {"electron_barrier_ev": 1.739, "hole_barrier_ev": 2.968, "r2scan_gap_at_one_k_point_ev": 1.247}, "mean_of_all_stacks": {"electron_barrier_ev": 1.635, "hole_barrier_ev": 3.072, "percent_with_a_gap": 100.0}, "partly_crystallised": false, "strongest_bragg_peak_of_the_cations": 0.202, "mean_atom_of_the_channel_faces": {"bonds_to_insulator_anions": 2.0, "bonds_to_insulator_cations": 0.0, "bonds_along_the_face": 0.0, "share_with_under_four_bonds": 0.0}, "largest_force_left_ev_angstrom": 0.282, "quench_ps": 14.1, "structure_from_learned_potential": {"lattice_angstrom": [[10.88, 0.0, 0.0], [0.0, 10.88, 0.0], [0.0, 0.0, 30.201]], "sites_fractional": [["Si", 0.9776, 0.969, 0.4488], ["Si", 0.2755, 0.2596, 0.4527], ["Si", 0.0123, 0.5151, 0.4476], ["Si", 0.226, 0.7141, 0.449], ["Si", 0.5078, 0.0218, 0.4551], ["Si", 0.7135, 0.2339, 0.455], ["Si", 0.4714, 0.4776, 0.4514], ["Si", 0.7729, 0.7627, 0.459], ["Si", 0.1261, 0.3675, 0.4081], ["Si", 0.3766, 0.1233, 0.4046], ["Si", 0.1219, 0.8646, 0.4051], ["Si", 0.367, 0.613, 0.4034], ["Si", 0.6184, 0.3743, 0.4064], ["Si", 0.8668, 0.1242, 0.4106], ["Si", 0.6209, 0.87, 0.4136], ["Si", 0.8725, 0.6297, 0.4056], ["Si", 0.9956, 0.2458, 0.3632], ["Si", 0.2478, 0.997, 0.3614], ["Si", 0.9972, 0.7477, 0.3588], ["Si", 0.2436, 0.4915, 0.3591], ["Si", 0.4993, 0.2493, 0.3596], ["Si", 0.7445, 0.9959, 0.3637], ["Si", 0.4987, 0.7484, 0.3634], ["Si", 0.7476, 0.4994, 0.3618], ["Si", 0.125, 0.125, 0.3152], ["Si", 0.375, 0.375, 0.3152], ["Si", 0.125, 0.625, 0.3152], ["Si", 0.375, 0.875, 0.3152], ["Si", 0.625, 0.125, 0.3152], ["Si", 0.875, 0.375, 0.3152], ["Si", 0.625, 0.625, 0.3152], ["Si", 0.875, 0.875, 0.3152], ["Si", 0.0, 0.0, 0.2702], ["Si", 0.25, 0.25, 0.2702], ["Si", 0.0, 0.5, 0.2702], ["Si", 0.25, 0.75, 0.2702], ["Si", 0.5, 0.0, 0.2702], ["Si", 0.75, 0.25, 0.2702], ["Si", 0.5, 0.5, 0.2702], ["Si", 0.75, 0.75, 0.2702], ["Si", 0.125, 0.375, 0.2251], ["Si", 0.375, 0.125, 0.2251], ["Si", 0.125, 0.875, 0.2251], ["Si", 0.375, 0.625, 0.2251], ["Si", 0.625, 0.375, 0.2251], ["Si", 0.875, 0.125, 0.2251], ["Si", 0.625, 0.875, 0.2251], ["Si", 0.875, 0.625, 0.2251], ["Si", 0.0, 0.25, 0.1801], ["Si", 0.25, 0.0, 0.1801], ["Si", 0.0, 0.75, 0.1801], ["Si", 0.25, 0.5, 0.1801], ["Si", 0.5, 0.25, 0.1801], ["Si", 0.75, 0.0, 0.1801], ["Si", 0.5, 0.75, 0.1801], ["Si", 0.75, 0.5, 0.1801], ["Si", 0.125, 0.125, 0.1351], ["Si", 0.375, 0.375, 0.1351], ["Si", 0.125, 0.625, 0.1351], ["Si", 0.375, 0.875, 0.1351], ["Si", 0.625, 0.125, 0.1351], ["Si", 0.875, 0.375, 0.1351], ["Si", 0.625, 0.625, 0.1351], ["Si", 0.875, 0.875, 0.1351], ["Si", 0.0036, 0.9976, 0.0901], ["Si", 0.2509, 0.2527, 0.0878], ["Si", 0.0009, 0.5015, 0.0868], ["Si", 0.2563, 0.7443, 0.0906], ["Si", 0.502, 0.0002, 0.0911], ["Si", 0.7521, 0.2518, 0.0907], ["Si", 0.5013, 0.5018, 0.0872], ["Si", 0.7535, 0.7467, 0.0871], ["Si", 0.1276, 0.3761, 0.0399], ["Si", 0.3922, 0.1364, 0.0457], ["Si", 0.1374, 0.874, 0.0474], ["Si", 0.3798, 0.6308, 0.0403], ["Si", 0.638, 0.3824, 0.0437], ["Si", 0.8824, 0.1293, 0.0468], ["Si", 0.6204, 0.8721, 0.0452], ["Si", 0.8844, 0.632, 0.0375], ["Si", 0.9801, 0.2667, 0.9956], ["Si", 0.279, 0.9932, 0.0071], ["Si", 0.0444, 0.7395, 0.9949], ["Si", 0.2375, 0.5218, 0.9957], ["Si", 0.5431, 0.2355, 0.9983], ["Si", 0.7373, 0.016, 0.0078], ["Si", 0.4773, 0.7849, 0.9925], ["Si", 0.7776, 0.483, 0.9939], ["Sc", 0.9497, 0.9869, 0.5506], ["Sc", 0.9208, 0.5176, 0.6288], ["Sc", 0.3906, 0.6441, 0.8201], ["O", 0.1489, 0.0481, 0.8008], ["Sc", 0.2373, 0.497, 0.6227], ["O", 0.9937, 0.7993, 0.6823], ["O", 0.2562, 0.7654, 0.6614], ["O", 0.7781, 0.6329, 0.8457], ["O", 0.651, 0.8914, 0.5881], ["O", 0.3707, 0.2098, 0.8], ["O", 0.1115, 0.835, 0.5559], ["O", 0.5228, 0.3351, 0.6413], ["O", 0.7271, 0.4072, 0.6848], ["Sc", 0.0545, 0.0069, 0.9405], ["Sc", 0.697, 0.238, 0.5635], ["Sc", 0.3919, 0.5561, 0.7151], ["Sc", 0.4031, 0.3941, 0.9068], ["O", 0.9013, 0.5975, 0.5625], ["O", 0.7605, 0.1591, 0.7383], ["O", 0.0658, 0.5593, 0.8645], ["Sc", 0.9994, 0.9634, 0.8331], ["O", 0.5105, 0.5611, 0.7781], ["Sc", 0.2889, 0.9449, 0.6858], ["O", 0.8037, 0.9497, 0.9651], ["Sc", 0.9528, 0.6377, 0.8182], ["O", 0.5074, 0.1418, 0.7322], ["O", 0.3752, 0.2231, 0.8887], ["O", 0.5178, 0.5466, 0.4955], ["Sc", 0.3956, 0.2134, 0.6159], ["O", 0.2399, 0.3129, 0.6142], ["O", 0.644, 0.3694, 0.7681], ["O", 0.3305, 0.0529, 0.584], ["O", 0.6326, 0.1562, 0.822], ["O", 0.4664, 0.9019, 0.6638], ["Sc", 0.7226, 0.4906, 0.8817], ["Sc", 0.4411, 0.7405, 0.6314], ["Sc", 0.0524, 0.202, 0.7787], ["O", 0.0509, 0.0135, 0.4928], ["O", 0.7358, 0.3075, 0.5019], ["O", 0.1546, 0.9939, 0.8857], ["O", 0.7807, 0.9035, 0.8416], ["O", 0.8737, 0.8744, 0.4733], ["Sc", 0.1293, 0.7135, 0.8927], ["O", 0.3056, 0.1429, 0.6729], ["O", 0.5747, 0.6358, 0.5867], ["O", 0.9244, 0.3347, 0.7541], ["O", 0.1104, 0.2661, 0.8477], ["O", 0.5699, 0.612, 0.6919], ["Sc", 0.157, 0.4396, 0.8221], ["O", 0.2617, 0.5674, 0.5588], ["O", 0.9022, 0.1467, 0.8184], ["O", 0.3734, 0.3686, 0.4656], ["O", 0.4038, 0.8083, 0.5741], ["Sc", 0.1366, 0.6974, 0.7143], ["Sc", 0.409, 0.6557, 0.5354], ["O", 0.938, 0.4596, 0.4889], ["O", 0.7726, 0.6359, 0.638], ["O", 0.2975, 0.7391, 0.8715], ["O", 0.0836, 0.6135, 0.6138], ["O", 0.0871, 0.093, 0.5739], ["O", 0.0688, 0.1577, 0.7147], ["O", 0.2986, 0.6959, 0.7652], ["O", 0.5193, 0.7553, 0.9426], ["O", 0.742, 0.6921, 0.5056], ["Sc", 0.7494, 0.7369, 0.5791], ["O", 0.6174, 0.1219, 0.4683], ["O", 0.9272, 0.9464, 0.7675], ["O", 0.5653, 0.0037, 0.8976], ["O", 0.5635, 0.3938, 0.8661], ["O", 0.7769, 0.6755, 0.7578], ["Sc", 0.2598, 0.8847, 0.7866], ["Sc", 0.4974, 0.9744, 0.5646], ["Zr", 0.2192, 0.0304, 0.5334], ["O", 0.916, 0.0936, 0.6568], ["O", 0.8944, 0.8642, 0.5976], ["Sc", 0.6705, 0.5321, 0.7389], ["O", 0.0038, 0.2023, 0.9474], ["Zr", 0.2515, 0.1253, 0.8547], ["O", 0.378, 0.9624, 0.7473], ["O", 0.8131, 0.0987, 0.5684], ["O", 0.1108, 0.6213, 0.4699], ["O", 0.5276, 0.7557, 0.8429], ["Sc", 0.0877, 0.8185, 0.6232], ["O", 0.2427, 0.1818, 0.4969], ["O", 0.4248, 0.3758, 0.7291], ["O", 0.9558, 0.5757, 0.6939], ["O", 0.6236, 0.9251, 0.7695], ["O", 0.8379, 0.3708, 0.8542], ["O", 0.2982, 0.468, 0.9511], ["O", 0.1383, 0.6284, 0.9768], ["Sc", 0.4888, 0.0591, 0.794], ["O", 0.2121, 0.5273, 0.6954], ["O", 0.0672, 0.5607, 0.775], ["Sc", 0.8306, 0.7253, 0.6936], ["Sc", 0.3193, 0.2263, 0.7335], ["O", 0.436, 0.9839, 0.5005], ["Sc", 0.4813, 0.3752, 0.8001], ["O", 0.0454, 0.7873, 0.8383], ["Sc", 0.7819, 0.2851, 0.7961], ["O", 0.9316, 0.0319, 0.891], ["Sc", 0.0035, 0.9764, 0.7063], ["O", 0.7373, 0.4156, 0.5853], ["Sc", 0.7887, 0.4995, 0.5233], ["Sc", 0.1155, 0.169, 0.6396], ["O", 0.7486, 0.1717, 0.9045], ["Sc", 0.5989, 0.2714, 0.6997], ["O", 0.9997, 0.3515, 0.6571], ["Sc", 0.7742, 0.9994, 0.6264], ["O", 0.4048, 0.5541, 0.6423], ["O", 0.1317, 0.9812, 0.6517], ["O", 0.7281, 0.5211, 0.9456], ["O", 0.8801, 0.3747, 0.9844], ["O", 0.0354, 0.8121, 0.9466], ["Sc", 0.4459, 0.8522, 0.8905], ["O", 0.2981, 0.7521, 0.4931], ["O", 0.2012, 0.0666, 0.971], ["Zr", 0.608, 0.5018, 0.633], ["O", 0.7453, 0.8937, 0.6852], ["Zr", 0.587, 0.983, 0.703], ["Zr", 0.75, 0.9874, 0.9027], ["Sc", 0.5723, 0.1942, 0.8876], ["Sc", 0.0965, 0.649, 0.5454], ["Sc", 0.0563, 0.4392, 0.7202], ["O", 0.1782, 0.3368, 0.7635], ["O", 0.6476, 0.115, 0.6601], ["O", 0.3352, 0.4692, 0.8397], ["Sc", 0.6855, 0.766, 0.8106], ["O", 0.1573, 0.8804, 0.733], ["O", 0.6373, 0.1187, 0.9897], ["O", 0.3699, 0.8914, 0.982], ["O", 0.5194, 0.2935, 0.9494], ["Sc", 0.9248, 0.2252, 0.8835], ["Sc", 0.8784, 0.2426, 0.6928], ["O", 0.3701, 0.9775, 0.8383], ["O", 0.539, 0.1596, 0.5722], ["Sc", 0.7737, 0.0273, 0.7851]]}, "structure_after_r2scan": {"lattice_angstrom": [[10.88, 0.0, 0.0], [0.0, 10.88, 0.0], [0.0, 0.0, 30.201]], "sites_fractional": [["Si", 0.974, 0.9738, 0.4451], ["Si", 0.2744, 0.2552, 0.4524], ["Si", 0.0182, 0.526, 0.4513], ["Si", 0.2235, 0.7312, 0.4456], ["Si", 0.5111, 0.0286, 0.4518], ["Si", 0.7119, 0.2423, 0.4547], ["Si", 0.4624, 0.4785, 0.452], ["Si", 0.7706, 0.7675, 0.4572], ["Si", 0.1236, 0.37, 0.411], ["Si", 0.3778, 0.1281, 0.4026], ["Si", 0.118, 0.8721, 0.4016], ["Si", 0.3636, 0.6174, 0.4036], ["Si", 0.6143, 0.38, 0.4069], ["Si", 0.864, 0.1309, 0.4095], ["Si", 0.6203, 0.8724, 0.4123], ["Si", 0.8727, 0.6291, 0.407], ["Si", 0.997, 0.2494, 0.3631], ["Si", 0.2497, 0.0003, 0.3599], ["Si", 0.9956, 0.7461, 0.3582], ["Si", 0.242, 0.4914, 0.3599], ["Si", 0.5012, 0.2525, 0.3587], ["Si", 0.7446, 0.9976, 0.363], ["Si", 0.4983, 0.7483, 0.3628], ["Si", 0.7477, 0.5002, 0.362], ["Si", 0.125, 0.125, 0.3152], ["Si", 0.375, 0.375, 0.3152], ["Si", 0.125, 0.625, 0.3152], ["Si", 0.375, 0.875, 0.3152], ["Si", 0.625, 0.125, 0.3152], ["Si", 0.875, 0.375, 0.3152], ["Si", 0.625, 0.625, 0.3152], ["Si", 0.875, 0.875, 0.3152], ["Si", 0.0, 0.0, 0.2702], ["Si", 0.25, 0.25, 0.2702], ["Si", 0.0, 0.5, 0.2702], ["Si", 0.25, 0.75, 0.2702], ["Si", 0.5, 0.0, 0.2702], ["Si", 0.75, 0.25, 0.2702], ["Si", 0.5, 0.5, 0.2702], ["Si", 0.75, 0.75, 0.2702], ["Si", 0.125, 0.375, 0.2251], ["Si", 0.375, 0.125, 0.2251], ["Si", 0.125, 0.875, 0.2251], ["Si", 0.375, 0.625, 0.2251], ["Si", 0.625, 0.375, 0.2251], ["Si", 0.875, 0.125, 0.2251], ["Si", 0.625, 0.875, 0.2251], ["Si", 0.875, 0.625, 0.2251], ["Si", 0.0, 0.25, 0.1801], ["Si", 0.25, 0.0, 0.1801], ["Si", 0.0, 0.75, 0.1801], ["Si", 0.25, 0.5, 0.1801], ["Si", 0.5, 0.25, 0.1801], ["Si", 0.75, 0.0, 0.1801], ["Si", 0.5, 0.75, 0.1801], ["Si", 0.75, 0.5, 0.1801], ["Si", 0.125, 0.125, 0.1351], ["Si", 0.375, 0.375, 0.1351], ["Si", 0.125, 0.625, 0.1351], ["Si", 0.375, 0.875, 0.1351], ["Si", 0.625, 0.125, 0.1351], ["Si", 0.875, 0.375, 0.1351], ["Si", 0.625, 0.625, 0.1351], ["Si", 0.875, 0.875, 0.1351], ["Si", 0.0023, 0.9979, 0.0904], ["Si", 0.2503, 0.2519, 0.0885], ["Si", 0.0005, 0.4995, 0.0872], ["Si", 0.2568, 0.7435, 0.0909], ["Si", 0.5013, 0.0, 0.0917], ["Si", 0.7516, 0.2513, 0.0908], ["Si", 0.5014, 0.501, 0.0876], ["Si", 0.7526, 0.7465, 0.0878], ["Si", 0.1252, 0.3718, 0.0401], ["Si", 0.3878, 0.1328, 0.0464], ["Si", 0.135, 0.8732, 0.0486], ["Si", 0.3793, 0.6283, 0.0405], ["Si", 0.6348, 0.3793, 0.0437], ["Si", 0.8791, 0.1261, 0.0465], ["Si", 0.6188, 0.8711, 0.0462], ["Si", 0.8804, 0.6285, 0.0384], ["Si", 0.9766, 0.2627, 0.9961], ["Si", 0.2762, 0.9898, 0.0073], ["Si", 0.0396, 0.7367, 0.9985], ["Si", 0.2349, 0.5185, 0.9973], ["Si", 0.537, 0.2307, 0.0001], ["Si", 0.7319, 0.0144, 0.0077], ["Si", 0.4771, 0.7836, 0.9946], ["Si", 0.7755, 0.4782, 0.9946], ["Sc", 0.9141, 0.0209, 0.54], ["Sc", 0.9059, 0.5329, 0.6329], ["Sc", 0.3863, 0.6309, 0.8268], ["O", 0.1363, 0.019, 0.802], ["Sc", 0.2322, 0.4968, 0.6186], ["O", 0.9816, 0.8314, 0.6655], ["O", 0.2404, 0.8033, 0.6412], ["O", 0.766, 0.6185, 0.8463], ["O", 0.6496, 0.9138, 0.5858], ["O", 0.3506, 0.1945, 0.7996], ["O", 0.1176, 0.8291, 0.5493], ["O", 0.4978, 0.3533, 0.6262], ["O", 0.6898, 0.4006, 0.6841], ["Sc", 0.05, 0.9997, 0.9436], ["Sc", 0.6752, 0.264, 0.5645], ["Sc", 0.3746, 0.5568, 0.7243], ["Sc", 0.3883, 0.3816, 0.9073], ["O", 0.886, 0.6196, 0.5686], ["O", 0.76, 0.1408, 0.7418], ["O", 0.0685, 0.5368, 0.8746], ["Sc", 0.001, 0.9409, 0.8391], ["O", 0.4976, 0.5461, 0.7815], ["Sc", 0.2916, 0.9642, 0.6786], ["O", 0.7951, 0.945, 0.965], ["Sc", 0.9488, 0.6122, 0.832], ["O", 0.5169, 0.155, 0.7378], ["O", 0.3666, 0.2063, 0.8885], ["O", 0.5033, 0.5524, 0.4961], ["Sc", 0.3721, 0.2141, 0.6067], ["O", 0.2098, 0.3094, 0.6126], ["O", 0.6516, 0.3763, 0.7741], ["O", 0.3146, 0.0489, 0.5763], ["O", 0.5997, 0.1825, 0.8247], ["O", 0.4665, 0.9071, 0.661], ["Sc", 0.7136, 0.4753, 0.883], ["Sc", 0.4213, 0.7576, 0.6251], ["Sc", 0.0514, 0.1928, 0.7793], ["O", 0.0454, 0.0202, 0.4894], ["O", 0.7357, 0.3205, 0.5013], ["O", 0.149, 0.9789, 0.8881], ["O", 0.7837, 0.8911, 0.84], ["O", 0.8681, 0.8833, 0.4709], ["Sc", 0.1315, 0.6929, 0.9021], ["O", 0.3716, 0.1553, 0.6698], ["O", 0.573, 0.6579, 0.5869], ["O", 0.9198, 0.313, 0.7496], ["O", 0.1021, 0.2438, 0.8473], ["O", 0.5375, 0.6009, 0.694], ["Sc", 0.1505, 0.4205, 0.8271], ["O", 0.2463, 0.5747, 0.5547], ["O", 0.8978, 0.1229, 0.817], ["O", 0.3704, 0.365, 0.4678], ["O", 0.4028, 0.8212, 0.5652], ["Sc", 0.119, 0.7061, 0.6816], ["Sc", 0.3896, 0.6689, 0.5297], ["O", 0.9607, 0.4938, 0.4999], ["O", 0.7602, 0.654, 0.6444], ["O", 0.2984, 0.7205, 0.8807], ["O", 0.0781, 0.6048, 0.6168], ["O", 0.0655, 0.0707, 0.5715], ["O", 0.133, 0.1311, 0.7242], ["O", 0.3053, 0.6944, 0.7725], ["O", 0.5247, 0.7563, 0.945], ["O", 0.7399, 0.6984, 0.5045], ["Sc", 0.7403, 0.7513, 0.582], ["O", 0.6192, 0.1273, 0.4689], ["O", 0.9257, 0.9096, 0.7562], ["O", 0.561, 0.9951, 0.8943], ["O", 0.5517, 0.3896, 0.8707], ["O", 0.7463, 0.6815, 0.7543], ["Sc", 0.2592, 0.8771, 0.7775], ["Sc", 0.4956, 0.9847, 0.5598], ["Zr", 0.2234, 0.9961, 0.5236], ["O", 0.9143, 0.1079, 0.6615], ["O", 0.8855, 0.8959, 0.5865], ["Sc", 0.6514, 0.5289, 0.739], ["O", 0.9986, 0.1958, 0.9479], ["Zr", 0.2474, 0.1028, 0.8541], ["O", 0.3754, 0.9757, 0.7413], ["O", 0.8048, 0.1384, 0.5725], ["O", 0.1159, 0.6377, 0.468], ["O", 0.5244, 0.7444, 0.8461], ["Sc", 0.0734, 0.8957, 0.609], ["O", 0.2412, 0.1643, 0.4932], ["O", 0.4106, 0.3726, 0.7286], ["O", 0.9563, 0.6007, 0.6964], ["O", 0.6151, 0.9271, 0.7696], ["O", 0.8352, 0.3578, 0.8546], ["O", 0.2901, 0.4668, 0.9515], ["O", 0.1354, 0.6269, 0.9791], ["Sc", 0.4863, 0.0563, 0.7956], ["O", 0.2022, 0.5371, 0.6944], ["O", 0.04, 0.5289, 0.7859], ["Sc", 0.8291, 0.7525, 0.6984], ["Sc", 0.3046, 0.214, 0.7347], ["O", 0.4348, 0.989, 0.496], ["Sc", 0.4866, 0.3523, 0.8029], ["O", 0.0349, 0.7655, 0.8495], ["Sc", 0.7724, 0.265, 0.7968], ["O", 0.9281, 0.0198, 0.8932], ["Sc", 0.0218, 0.9842, 0.7049], ["O", 0.7251, 0.4377, 0.5847], ["Sc", 0.7894, 0.5165, 0.5253], ["Sc", 0.0647, 0.1899, 0.6269], ["O", 0.7442, 0.1577, 0.9019], ["Sc", 0.5392, 0.2758, 0.6874], ["O", 0.9649, 0.359, 0.6573], ["Sc", 0.7683, 0.0161, 0.6268], ["O", 0.39, 0.5745, 0.6337], ["O", 0.1391, 0.0306, 0.6491], ["O", 0.7243, 0.515, 0.9463], ["O", 0.8793, 0.3721, 0.9842], ["O", 0.0278, 0.8069, 0.9501], ["Sc", 0.4412, 0.8412, 0.8928], ["O", 0.2924, 0.7896, 0.4881], ["O", 0.2003, 0.0632, 0.9706], ["Zr", 0.585, 0.5204, 0.6321], ["O", 0.7305, 0.9078, 0.6827], ["Zr", 0.5764, 0.9978, 0.7043], ["Zr", 0.7455, 0.974, 0.9019], ["Sc", 0.563, 0.1852, 0.8924], ["Sc", 0.0761, 0.6479, 0.5472], ["Sc", 0.0456, 0.4485, 0.7261], ["O", 0.1682, 0.3384, 0.7643], ["O", 0.6521, 0.1375, 0.6609], ["O", 0.3274, 0.4523, 0.8429], ["Sc", 0.6777, 0.754, 0.812], ["O", 0.1666, 0.8624, 0.7204], ["O", 0.632, 0.1161, 0.9884], ["O", 0.3682, 0.888, 0.983], ["O", 0.5063, 0.2861, 0.9513], ["Sc", 0.9215, 0.2118, 0.8836], ["Sc", 0.8273, 0.2536, 0.6921], ["O", 0.3633, 0.9584, 0.8348], ["O", 0.5253, 0.1665, 0.5686], ["Sc", 0.7881, 0.9988, 0.7795]]}, "definitions": "The barrier for holes is the channel's valence edge less the insulator's, and that for electrons is the insulator's conduction edge less the channel's. By our own rule, the glass's valence edge passes over one filled level for every 20 anions, which in oxides usually puts it 0.2 to 0.7 eV under the highest, and with nitrogen can put it further. Its conduction edge passes over up to as many empty levels that are spread over fewer than ten atoms.", "run_times": ["r²SCAN and HSE06 on the channel's crystal in our DFT code (8 atoms): 26 s on 16 vCPUs (Intel Xeon).", "melt, quench and vibrations of the glass with PET-MAD, 6 runs (102 atoms): 2,577 to 2,705 s each on 4 vCPUs (AMD EPYC).", "r²SCAN relaxation of the glass in our DFT code, 6 runs (102 atoms): 102 to 229 s each on 16 vCPUs (AMD EPYC, Intel Xeon).", "levels of the glass in our DFT code, once with HSE06 and twice with dielectric-dependent PBE0, 6 runs (102 atoms): 208 to 728 s each on 16 vCPUs (AMD EPYC, Intel Xeon).", "melt and quench of the insulator on the channel with PET-MAD, 10 runs (224 atoms): 572 to 1,196 s each on 16 vCPUs (AMD EPYC, Intel Xeon).", "r²SCAN relaxation of the stack in our DFT code, 10 runs (224 atoms): 102 to 228 s each on 16 vCPUs (AMD EPYC, Intel Xeon)."]}